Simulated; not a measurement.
{"formula": "GaAlTe2", "space_group": "P-6m2", "property": "Pockels effect", "method": {"name": "r²SCAN perturbation theory for χ⁽²⁾, the Raman tensors and the Born charges, and r²SCAN+rVV10 finite displacements for the vibrations at Γ, in a clamped cell at 0 K and at low optical frequency", "program": "The DFT code, with our own scripts for combining those by Veithen, Gonze and Ghosez's formula", "known_error": "In our tests on three crystals whose gaps in r²SCAN are under 1.5 eV, CdSe's r was 0.9 times the measured one, GaAs's 1.4 times, and CuCl's had the wrong sign."}, "notes": ["r is in Voigt's notation, with x along a and z along c. Symmetry gives the entries that aren't listed, and all change sign in the inverted crystal.", "Each largest value is over all polarisations of the light and directions of the field. The field's sense, which isn't given, is the one that makes r positive, and its parts' signs follow that.", "A field E changes the refractive index n by −n³rE/2.", "The values leave out spin–orbit coupling.", "The remaining notes are on the crystal's structure and ground state.", "Without spin–orbit coupling, a narrow gap in r²SCAN+rVV10 of a compound of Sb, Te, Hg or Tl can be too wide as well as too narrow."], "caution": "The crystal's structure or ground state is in some doubt; see the notes after the results.", "values": {"largest_r_pm_per_V": 2.14, "largest_n3r_pm_per_V": 53.1, "largest_n3r_over_the_permittivity_along_the_field_pm_per_V": 4.97, "of_the_largest_r": {"light_polarised": "along a", "field": "at θ = 90° from z and φ = 90° from x", "electrons_part_pm_per_V": 2.28, "ions_part_pm_per_V": -0.13, "clamped_permittivity_along_the_field": 10.7, "vibrations_that_give_most": [{"frequency_cm-1": 262, "part_pm_per_V": -0.11, "kinetic_energy": "82% on Al and 18% on Te"}, {"frequency_cm-1": 181, "part_pm_per_V": -0.05, "kinetic_energy": "64% on Ga and 36% on Te"}, {"frequency_cm-1": 18, "part_pm_per_V": 0.02, "kinetic_energy": "74% on Te and 16% on Ga"}]}, "r_pm_per_V": {"r22": 2.14}, "electrons_parts_pm_per_V": {"r22": 2.28}, "ions_parts_pm_per_V": {"r22": -0.13}, "refractive_indices_for_light_polarised": {"across c": 2.916, "along c": 2.524}}, "structure": {"cell": {"a": 4.076, "c": 17.142}, "sites": [["Ga", "2g", 0, 0, 0.0708], ["Al", "2h", "1/3", "2/3", 0.4253], ["Te", "2g", 0, 0, 0.3513], ["Te", "2i", "2/3", "1/3", 0.144]], "relaxed_in": "r²SCAN+rVV10", "starting_structure": "a calculated one, made by putting other elements into a structure from the Materials Project or the Crystallography Open Database and relaxing it with the learned potential PET-OMat"}, "ground_state": {"method": "r²SCAN+rVV10", "program": "dft", "energy_above_hull_meV_per_atom": 14, "magnetic_order": "none"}, "notes_on_the_results": {"notes": ["The electrons' response keeps r²SCAN's own gap, which is about 0.9 eV on its k-mesh, though a mesh can miss the band edges. The cell is clamped, as above its acoustic resonances, so the part that a piezoelectric strain adds is left out.", "The product n³r is largest for about the same light and field as r.", "The ratio of n³r to the clamped permittivity along the field is largest for about the same light and field as r.", "The remaining notes are on the crystal's structure and ground state.", "The crystal lies 14 meV per atom above another structure of this formula, one from our own calculations in space group Cm."]}, "run_times": {"this_property": ["r²SCAN DFPT Raman tensors and χ⁽²⁾ with their ground state (8 atoms, 72 k-points, 676-point k-mesh for the density and further k-points of its own for the field's response): 6.3 min on 16 vCPUs (Intel Xeon).", "r²SCAN+rVV10 finite-difference Γ-point phonons with their ground state (8 atoms, 128 k-points): 2.3 min on 4 vCPUs (Intel Xeon 6975P-C).", "r²SCAN DFPT permittivity and Born charges with their ground state (8 atoms, 128 k-points, 363-point k-mesh for the density and further k-points of its own for the field's response): 68 s on 4 vCPUs (Intel Xeon 6975P-C).", "Together these used 1.9 vCPU-hours."]}}